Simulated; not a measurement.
{"formula": "AlTi4N3", "space_group": "P6_3/mmc", "property": "relaxed structure and ground state", "method": {"name": "PBE", "program": "dft", "in_general": "The crystal is relaxed with density functional theory in a plane-wave PAW code, using PBE, a GGA functional, with spin. DFT starts from a learned potential's guess (PET-MAD or PET-OMat) where that lies near the starting structure, and from the starting structure too where the guess goes far. A few collinear magnetic orders are tried wherever a moment survives, and the relaxation keeps the starting symmetry unless such an order lowers it. All this is at 0 K, for perfectly ordered crystals, without zero-point energy, spin–orbit coupling, a Hubbard U or long-range dispersion forces."}, "values": {"volume_Å3_per_atom": 11.38, "density_g_per_cm3": 4.75, "formation_energy_eV_per_atom": -1.467, "band_gap_eV": 0.0, "magnetic_order": "none"}, "structure": {"cell": {"a": 2.993, "c": 23.47}, "sites": [["Al", "2c", "1/3", "2/3", 0.25], ["Ti", "4e", 0, 0, 0.1542], ["Ti", "4f", "1/3", "2/3", 0.0539], ["N", "2a", 0, 0, 0], ["N", "4f", "1/3", "2/3", 0.6055]], "relaxed_in": "PBE", "starting_structure": "a measured one from the Crystallography Open Database", "before_relaxation": {"space_group": "P6_3/mmc", "cell": {"a": 2.991, "c": 23.396}, "sites": [["Al", "2c", "1/3", "2/3", 0.25], ["Ti", "4e", 0, 0, 0.1547], ["Ti", "4f", "1/3", "2/3", 0.0542], ["N", "2a", 0, 0, 0], ["N", "4f", "1/3", "2/3", 0.605]]}}, "measured": ["Measured at an unlisted temperature: a = 2.991 Å and c = 23.396 Å (Rawn et al., Materials Research Bulletin 35, 1785, 2000; COD 1526338). The relaxed volume is 0.5% larger. In the measured cell, the relaxed fractional coordinates put every atom within 0.02 Å of its measured place."], "notes_on_the_results": {"notes": ["Relaxed AlTi₄N₃: space group P6_3/mmc, 16 atoms in the primitive cell, 11.38 Å³ per atom, 4.75 g/cm³", "Neighbours: Al has 6 Ti at 2.84 Å and 6 Al at 2.99 Å [anticuboctahedron]. Ti1 has 3 N at 2.07 Å, 3 Al at 2.84 Å and 9 Ti (3 at 2.92 and 6 at 2.99 Å). Ti2 has 6 N (3 at 2.11 and 3 at 2.14 Å) and 12 Ti (3 at 2.92, 6 at 2.99 and 3 at 3.06 Å) [TiN₆ octahedron]. N1 has 6 Ti at 2.14 Å. N2 has 6 Ti (3 at 2.07 and 3 at 2.11 Å).", "Formation energy: −1.467 eV per atom, from fcc Al (space group Fm-3m), hcp Ti (space group P6_3/mmc) and N₂ molecules.", "Magnetism: no moments. No lower state came from starting with parallel spins.", "Band gap (PBE): none, as the valence and conduction bands overlap, by at least 0.34 eV. The density of states at the Fermi level, averaged over about 0.1 eV, is 0.16 per eV per atom."]}, "run_times": {"this_calculation": ["PBE single point, 5 runs (16 atoms): from 10 s (64 k-points, spin-polarised) to 18 s (288 k-points, spin-polarised, light settings) on 4 vCPUs, summing to 73 s.", "PBE relaxation (16 atoms, 294 k-points, 6 steps): 42 s on 4 vCPUs (AMD EPYC).", "PBE single point with band energies, 2 runs (16 atoms, 338 k-points): 5 s (bands at 122 k-points) and 11 s (bands at 363 k-points) on 16 vCPUs (AMD EPYC).", "PBE single point with band energies, 2 runs (16 atoms, 338 k-points): 7 s (bands at 24 k-points) and 7 s (bands at 14 k-points) on 4 vCPUs (AMD EPYC).", "Together these used 13 vCPU-minutes."]}}